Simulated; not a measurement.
{"formula": "W2N", "space_group": "P6_3/mmc", "property": "phonon-limited electrical resistivity", "method": {"name": "Harmonic phonons and their coupling to the electrons by linear response in r²SCAN, without spin–orbit coupling, and then the Boltzmann equation, whose result our own script scales to the converged plasma energy", "program": "dft", "known_error": "In our tests it gave 0.35 to 1.6 times the measured resistivities of 37 compounds, and typically 0.85 times."}, "notes": ["The mesh of phonons stands for a supercell 11 Å wide. The electrons' smearing of 0.4 eV, with which the phonons were calculated, can hide a weak charge-density wave.", "The resistivity that is given without an axis is the inverse of the conductivity's mean over directions, the mean free path is a mean too, and the plasma energy a root mean square.", "Spin–orbit coupling is left out, which may matter with W.", "In our tests on 20 superconductors, λ in r²SCAN was typically 1.5 times the value inferred from experiment."], "structure": {"cell": {"a": 2.85, "c": 10.33}, "sites": [["W", "4f", "1/3", "2/3", 0.6118], ["N", "2c", "1/3", "2/3", 0.25]], "relaxed_in": "r²SCAN", "starting_structure": "a calculated one from the Alexandria database"}, "values": {"resistivity_300K_microohm_cm": 22, "resistivity_by_axis_300K_microohm_cm": {"a": 23, "c": 20}, "resistivity_rise_300K_percent_per_K": 0.39, "resistivity_77K_microohm_cm": 2.9, "resistivity_of_8nm_wire_along_best_of_three_axes_300K_microohm_cm": 27, "current_weighted_mean_free_path_300K_nm": 4.2, "drude_lifetime_300K_fs": 7.1, "electronic_thermal_conductivity_by_wiedemann_franz_300K_W_per_m_K": 33, "plasma_energy_eV": 5.6, "root_mean_square_fermi_speed_1e6_m_per_s": 0.52, "states_of_both_spins_at_fermi_level_per_eV_per_atom": 0.54, "electron_phonon_coupling_lambda": 0.6, "transport_electron_phonon_coupling": 0.64, "phonon_energy_below_which_half_of_the_transport_coupling_lies_meV": 19}, "measured": ["Measured on W2N (β, Fm-3m): resistivity 71 μΩ cm (298 K)."], "ground_state": {"method": "r²SCAN", "program": "dft", "energy_above_hull_meV_per_atom": 72, "magnetic_order": "none"}, "notes_on_the_results": {"notes": ["In μΩ cm, the resistivity is 1207 times the transport coupling, λ_tr, over the square of the plasma energy in eV, times 0.91 for how fully 300 K excites the phonons, and times 0.98 for the rest: the current favours the states that scatter least, and the bands change within kT of the Fermi level. The rise with temperature and the value at 77 K are by Ziman's formula, which at 77 K lay 10 to 80% above the full Boltzmann equation in our tests.", "The wire is a square one along c, the best of three directions at right angles, whose walls scatter every electron diffusely.", "The mean free path isn't scaled to the converged plasma energy, and its convergence with the mesh for the Fermi surface wasn't checked. With an eighth of the points on the mesh for the Fermi surface, the resistivity comes out 4% lower, and changes by up to 4% along single directions, and the wire's differs by 4%. The full mesh's density of states is within 3% of the converged one. The phonons' own mesh wasn't refined."]}, "run_times": {"this_property": ["r²SCAN single point, 2 runs (6 atoms): 4 s (192 k-points) and 7 s (1,445 k-points) on 4 vCPUs (Intel Xeon).", "r²SCAN relaxation, 2 runs (6 atoms): 21 s (676 k-points, 4 steps) and 32 s (1,445 k-points, 5 steps) on 4 vCPUs (Intel Xeon).", "r²SCAN DFPT electron–phonon coupling with its ground state, Boltzmann resistivity and Eliashberg equations (6 atoms, 864 k-points, 32-point q-mesh, 10,976-point fine k- and q-mesh): 24 min on 60 vCPUs (Intel Xeon).", "Together these used 24 vCPU-hours."]}}